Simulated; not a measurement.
{"formula": "Rb2SnCl4F2", "space_group": "C2/m", "property": "band gap", "method": {"name": "HSE06, without phonons or spin–orbit coupling, but for the values that name the coupling", "program": "dft"}, "notes": ["The change that spin–orbit coupling makes to the gap is from HSE06 made self-consistent with it.", "If this is a halide perovskite, its gap with the coupling is far too narrow: in our tests by 0.5 eV with germanium, and in static cubic cells by 1.1 to 2.1 with tin and 1.5 with lead."], "values": {"band_gap_eV": 4.79, "gap_type": "direct", "valence_top_at": "Γ", "conduction_bottom_at": "Γ", "least_direct_gap_eV": 4.79, "band_gap_with_spin_orbit_eV": 4.79, "least_direct_gap_with_spin_orbit_eV": 4.79}, "structure": {"cell": {"a": 11.274, "b": 7.011, "c": 5.647, "beta": 101.52}, "sites": [["Rb", "4i", 0.3305, 0, 0.6745], ["Sn", "2a", 0, 0, 0], ["Cl", "8j", 0.0967, 0.2485, 0.8032], ["F", "4i", 0.1419, 0, 0.2708]], "relaxed_in": "r²SCAN+rVV10", "starting_structure": "a calculated one from the Alexandria database"}, "ground_state": {"method": "r²SCAN+rVV10", "program": "dft", "energy_above_hull_meV_per_atom": 34, "band_gap_eV": 3.92, "band_gap_with_spin_orbit_eV": 3.93, "magnetic_order": "none"}, "notes_on_the_results": {"on_the_method": {"known_error": "In our tests on ten ionic halides to which it gave 4 to 6 eV, HSE06 was 1.1 to 2.6 eV narrower than the measured band gap."}}, "run_times": {"this_property": ["HSE06 single point with band energies (9 atoms, 36 k-points, bands at 4 k-points): 13 s on 16 vCPUs (Intel Xeon).", "HSE06 single point (9 atoms, 3×3×3 k-mesh): 6 s on 16 vCPUs (Intel Xeon).", "HSE06+SOC single point (9 atoms, 3×3×3 k-mesh): 58 s on 16 vCPUs (Intel Xeon).", "Together these used 21 vCPU-minutes."]}}